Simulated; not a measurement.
{"formula": "MoRuP", "space_group": "P-62m", "property": "relaxed structure and formation energy", "method": {"name": "r²SCAN", "program": "dft", "known_error": "On compounds other than oxides and halides in our tests, it missed measured formation enthalpies by 0.06 eV per atom and volumes by 1.6% on average. Its competing phases and elements may have used any of our builds. Put on one zero, their energies agreed within 0.13 meV per atom in nine of ten, but about one magnetic run in fifty ended in another state."}, "notes": ["A learned potential took the relaxation's first steps, and DFT finished it. No distortion of lower symmetry was looked for, except any that an order of spins or orbitals brings, so the crystal may be unstable against one.", "The hull is built from a list of measured and predicted phases of these elements, in the same method. Most of those were relaxed by a learned potential and then loosely by DFT, which in a few left the potential's cell as it was.", "In our tests the cohesive energies of 22 transition metals missed by 0.4 eV per atom on average, and a compound carries its elements' errors in proportion.", "The states at the Fermi level are averaged over about 0.1 eV.", "A label such as P1 counts that element's sites, in the structure's order.", "The formation energy is relative to bcc Mo, hcp Ru and black P (measured enthalpies usually start from red P or else from white P, which lies higher).", "The relaxed crystal is itself among the listed phases, one from the Materials Project."], "caution": "Some of these results are doubtful; see the notes after them.", "structure": {"cell": {"a": 6.055, "c": 3.839}, "sites": [["Mo", "3f", 0.4054, 0, 0], ["Ru", "3g", 0.7383, 0, 0.5], ["P", "1a", 0, 0, 0], ["P", "2d", "1/3", "2/3", 0.5]], "relaxed_in": "r²SCAN", "before_relaxation": {"source": "a calculated one from the Materials Project", "space_group": "P-62m", "cell": {"a": 6.013, "c": 3.857}, "sites": [["Mo", "3f", 0.4059, 0, 0], ["Ru", "3g", 0.7384, 0, 0.5], ["P", "1a", 0, 0, 0], ["P", "2d", "1/3", "2/3", 0.5]]}}, "values": {"formation_energy_eV_per_atom": -0.519, "energy_above_hull_meV_per_atom": 43, "cohesive_energy_eV_per_atom": 5.62, "band_gap_eV": 0.0, "states_at_fermi_level_per_eV_per_atom": 0.63, "unenhanced_sommerfeld_coefficient_mJ_per_K2_per_mol_of_atoms": 1.48, "density_g_per_cm3": 9.32, "volume_Å3_per_atom": 13.54, "magnetic_order": "ferrimagnetic", "kind_of_order_is_decided_in_this_method": false, "net_moment_μB_per_formula_unit": 0.26, "dimensions_of_bonding": 3, "is_polar": false, "nearest_neighbours_Å": {"Ru–P": 2.27, "Mo–P": 2.45}, "neighbours": {"Mo": "5 P (1 at 2.45 and 4 at 2.66 Å), 6 Ru (2 at 2.78 and 4 at 2.89 Å) and 4 Mo at 3.19 Å", "Ru": "4 P (2 at 2.27 and 2 at 2.49 Å), 2 Ru at 2.74 Å and 6 Mo (2 at 2.78 and 4 at 2.89 Å) [RuP₄ tetrahedron, angles 101 to 114°]", "P1": "3 Mo at 2.45 Å and 6 Ru at 2.49 Å [PMo₃Ru₆ tricapped trigonal prism]", "P2": "3 Ru at 2.27 Å and 6 Mo at 2.66 Å [PRu₃Mo₆ tricapped trigonal prism]"}, "lowest_mixture_of_other_formulas": [{"formula": "MoRu3P2", "space_group": "Pmc2_1", "share_of_atoms": 0.667, "formation_energy_eV_per_atom": -0.546, "structure_is_from": "Alexandria"}, {"formula": "Mo3P", "space_group": "I-42m", "share_of_atoms": 0.222, "formation_energy_eV_per_atom": -0.357, "structure_is_from": "the Materials Project"}, {"formula": "MoP", "space_group": "P-6m2", "share_of_atoms": 0.111, "formation_energy_eV_per_atom": -0.709, "structure_is_from": "the Materials Project"}], "energy_above_that_mixture_meV_per_atom": 3}, "measured": ["Measured on MoRuP (Co2P type, Pnma): band gap 0 eV (a metal, no gap).", "Measured on MoPRu (Pnma): band gap 0 eV (a metal, no gap)."], "notes_on_the_results": {"notes": ["Through its 5 P, Mo shares edges with 6 Mo and 6 Ru, and corners with 10 Mo (Mo–P–Mo 120 to 140°) and 6 Ru. Through its 4 P, Ru shares edges with 6 Mo and 2 Ru, and corners with 6 Mo and 10 Ru (Ru–P–Ru 101 to 143°).", "The crystal lies 43 meV per atom above another structure of this formula, a measured one (COD 1532784) in space group Pnma. That structure has a formation energy of −0.562 eV per atom and 13.5 Å³ per atom, and is listed with 12 atoms in its primitive cell. On its own mesh of k-points, that structure's gap is zero in r²SCAN (a full calculation may find another magnetic order, and a gap that differs by about 1 eV).", "The magnetic order is undecided, since the lowest states are too close to rank with confidence. DFT often gives a metal weak moments that the real one lacks, so this one's may not be real."]}, "run_times": {"relaxation_and_ground_state": ["The learned potential PET-MAD, first guess at the structure, which DFT may not use (9 atoms): 12 s on 4 vCPUs (AMD EPYC).", "r²SCAN single point, 7 runs (9 atoms): from 10 s (490 k-points, light settings) to 41 s (490 k-points, spin-polarised, light settings) on 4 vCPUs (Intel Xeon), summing to 3.0 min.", "r²SCAN single point, 4 runs (spin-polarised): from 19 s (9 atoms, 832 k-points) to 37 s (18 atoms, 416 k-points) on 16 vCPUs (AMD EPYC), summing to 1.9 min.", "r²SCAN relaxation, 3 runs (spin-polarised): from 11 s (9 atoms, 360 k-points, 5 steps) to 1.7 min (18 atoms, 168 k-points, 9 steps) on 16 vCPUs (AMD EPYC), summing to 2.2 min.", "r²SCAN single point, 2 runs (18 atoms, spin-polarised, light settings): 35 s (245 k-points) and 1.9 min (240 k-points) on 16 vCPUs.", "r²SCAN single point with band energies (9 atoms, 832 k-points, bands at 289 k-points, spin-polarised): 26 s on 16 vCPUs (AMD EPYC).", "Together these used 2.1 vCPU-hours."]}}